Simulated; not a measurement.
{"formula": "Cs3CoO3", "space_group": "Cmcm", "property": "magnetic ordering temperature, exchange couplings and magnons", "method": {"name": "r²SCAN+U+rVV10 (U = 2.3 eV on Co) fit to collinear orders' energies, with a classical Monte Carlo", "program": "The DFT code and UppASD 6.0.2", "known_error": "On oxides and fluorides with a U it was mostly too low, and came within a quarter of the measured ordering temperature for 7 of 9 in our first test but only 1 of 11 in a second, where it gave 0.1 to 2 times the measured one, and it was far too high for a ferromagnetic iodide."}, "notes": ["The couplings are from the energies of collinear orders, with the relaxed crystal held. 14 runs were made, in cells of up to 28 atoms. The k-meshes have 12 to 24 points.", "The Curie–Weiss temperature is much rougher than an ordering temperature, and can have the wrong sign where couplings compete.", "With the same couplings, quantum spins S would have mean-field and Curie–Weiss temperatures (S + 1)/S times as large as these classical ones.", "With a U the couplings and magnons may still be too strong. Classical spins order too low, which can hide that in the temperature.", "The remaining notes are on the crystal's structure and ground state.", "In our tests on oxides, the gap in r²SCAN with a U missed measured ones by 0.5 eV on average, and was about as often too wide as too narrow.", "r²SCAN+U+rVV10 can choose the wrong magnetic order, or give one to a crystal that really has none."], "caution": "Some of these results are doubtful; see the notes after them.", "structure": {"cell": {"a": 9.56, "b": 11.838, "c": 6.058}, "sites": [["Cs", "4c", 0, 0.1073, 0.25], ["Cs", "8g", 0.2002, 0.3871, 0.25], ["Co", "4c", 0, 0.7089, 0.25], ["O", "4c", 0, 0.8605, 0.25], ["O", "8g", 0.1653, 0.6424, 0.25]], "relaxed_in": "r²SCAN+U+rVV10 (U = 2.3 eV on Co)", "starting_structure": "a calculated one from the Alexandria database"}, "values": {"neel_temperature_K": null}, "ground_state": {"method": "r²SCAN+U+rVV10", "program": "dft", "energy_above_hull_meV_per_atom": 0, "magnetic_order": "antiferromagnetic"}, "notes_on_the_results": {"notes": ["The fit is too poor for any of the figures below to be given as a value. Such a misfit comes from couplings of more than two spins, from orbitals that are filled differently in different orders, or from longer couplings than could be fitted.", "They are fitted to E = −Σ J e·e over pairs of unit vectors, so a positive J favours parallel spins. There are 5 couplings, out to 7.6 Å, which take in those of longer bonds. Of the couplings, 4 are too small to tell from none, and taken as none. The fit misses the energies by 0.32 meV per spin, where those energies span 0.99 meV per spin. The spins are Co 4.0 μB, by the orders' net moments.", "The chief couplings in meV, each with the first atom's number of such neighbours and how their spins lie: Co–Co −0.19 (2 at 6.06 Å, opposed).", "All of one atom's couplings add up to: Co +0.37 meV. In such a sum each counts as positive where it favours this order. In the model, parallel spins lie 0.37 meV per spin above this order, with the structure held.", "In the model this order is stable against every small turn, so no spiral, canting or other order lies lower.", "In a classical Monte Carlo (UppASD) it orders at 0.04 K, against 1.4 K in mean field. Its couplings of over a twentieth of the strongest join the spins only into chains. The Monte Carlo's figure then rests on what little holds the order together, and on the shape of the sample that was simulated, so it isn't given as a value. Whether and where the real crystal orders would also depend on quantum fluctuations and on the anisotropy, which is left out. The Curie–Weiss temperature is −1.4 K for these classical spins.", "Magnons, by UppASD's linear spin-wave theory without anisotropy: their band is 0.19 meV wide, and long waves travel at 0.17 km/s in the fastest direction. The long waves' speed in the slowest direction couldn't be settled.", "The remaining notes are on the crystal's structure and ground state.", "The crystal's relaxation began in space group P2_1/m with 14 atoms in the primitive cell, and ended within 0.03 Å of the higher symmetry of space group Cmcm."]}, "run_times": {"this_property": ["r²SCAN+U+rVV10 single point, 12 runs (28 atoms, spin-polarised): from 8 s to 28 s (both of those: 12 k-points) on 16 vCPUs, summing to 3.4 min.", "r²SCAN+U+rVV10 single point, 2 runs (14 atoms, 24 k-points, spin-polarised): 30 to 41 s each on 4 vCPUs (Intel Xeon).", "UppASD, classical Heisenberg Monte Carlo temperature scan with the model's ground state and spin waves (4 spins and 4 couplings per cell, supercells of some thousands of spins): 19 s on 16 vCPUs (Intel Xeon).", "Together these used 64 vCPU-minutes."]}}